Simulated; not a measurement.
{"formula": "Pd2RhO6", "space_group": "P4_2/mnm", "property": "band gap", "method": {"name": "HSE06, without phonons or spin–orbit coupling", "program": "dft", "known_error": "In our one test on a magnet of a 4d or 5d metal HSE06's gap was about 2 eV wider than the measured one, and in 44 magnetic insulators of 3d metals it missed by 0.7 eV on average."}, "notes": ["The least direct gap is taken within one spin.", "HSE06's band edges were sought on its k-mesh, at points where the ground state's bands lie at or near their edges, and where its own levels pointed to a narrower gap. So a place that symmetry doesn't fix is usually taken from those bands, and is only rough.", "An atomic sphere holds only a third to three quarters of a 4d or 5d ion's spin.", "Coordinates of k are in the reciprocal axes of the conventional cell.", "The remaining notes are on the crystal's structure and ground state.", "Without a U, r²SCAN can turn an insulating oxide or halide with moments into a metal.", "r²SCAN can give a metal moments that are too large, or that the real one lacks, and can choose the wrong order."], "caution": "Some of these results are doubtful; see the notes after them.", "values": {"band_gap_eV": 0.33, "gap_type": "between opposite spins", "valence_top_at": "near k = (0.17, 0.17, 0.5)", "conduction_bottom_at": "Γ", "least_direct_gap_eV": 0.48, "least_direct_gap_at": "Γ", "sizes_of_the_largest_moments_within_atomic_spheres_μB": {"Rh": 0.51, "O": 0.12}}, "structure": {"cell": {"a": 4.519, "c": 9.377}, "sites": [["Pd", "4e", 0, 0, 0.333], ["Rh", "2a", 0, 0, 0], ["O", "4f", 0.3026, 0.3026, 0], ["O", "8j", 0.3087, 0.3087, 0.3349]], "relaxed_in": "r²SCAN", "starting_structure": "a calculated one from the Alexandria database"}, "ground_state": {"method": "r²SCAN", "program": "dft", "energy_above_hull_meV_per_atom": 31, "band_gap_eV": 0.0, "magnetic_order": "ferromagnetic", "kind_of_order_is_decided_in_this_method": false}, "notes_on_the_results": {"notes": ["The valence top is in the minority spin, and the conduction bottom in the other.", "HSE06's run for the gap ends with other moments than the ground state's: the net moment per formula unit goes from 1.62 to 1.00 μB.", "HSE06 can hold up moments and open a false gap in a compound of a 4d or 5d metal that is really a metal, as many ruthenates and molybdates are.", "The remaining notes are on the crystal's structure and ground state.", "The magnetic order is undecided, since the lowest states are too close to rank with confidence.", "The ground state leaves out spin–orbit coupling, which is strong on Rh, and can change or remove the moments, and with them the order and any gap."]}, "run_times": {"this_property": ["HSE06 single point with band energies, 3 runs (18 atoms, 72 k-points, spin-polarised): from 57 s (bands at 9 k-points) to 65 s (bands at 3 k-points) on 16 vCPUs (AMD EPYC), summing to 3.0 min.", "PBEsol+U single point, 6 runs (18 atoms, 16 k-points, spin-polarised): 8 to 13 s each on 4 vCPUs (Intel Xeon), summing to 66 s.", "PBEsol+U search for the lowest filling of the orbitals (18 atoms, 16 k-points, spin-polarised, light settings): 45 s on 4 vCPUs (Intel Xeon).", "Together these used 56 vCPU-minutes."]}}